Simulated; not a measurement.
{"title": "SnH₂* → SnH* + H*, bridging neighbouring atoms of two dimers in one row (Si and Si) on Si(001)-2×1", "sort": "decomposition of an adsorbed fragment", "process": "epitaxy on Si from the vapour, or its doping, pretreatment or contamination", "equation": "SnH₂* → SnH* + H*", "surface": "Si(001)-2×1: rows of dimers, eight to a cell. It is clean but for the reacting site. The site is neighbouring atoms of two dimers in one row (Si and Si), which the group bridges. In the equation, * marks a group on the surface.", "series": [{"series": "decomposition of an adsorbed fragment, as the reaction changes (crystal: Si; face: (001)-2×1; cover of the other sites: none; bridging neighbouring atoms of two dimers in one row (Si and Si))", "what_changes": "the reaction", "here": "SnH₂* → SnH* + H*"}, {"series": "decomposition of an adsorbed fragment, as the site changes (reaction: SnH₂* → SnH* + H*; crystal: Si; face: (001)-2×1; cover of the other sites: none)", "what_changes": "the site", "here": "bridging neighbouring atoms of two dimers in one row (Si and Si)"}, {"series": "decomposition of an adsorbed fragment, as the crystal changes (reaction: SnH₂* → SnH* + H*; face: (001)-2×1; cover of the other sites: none; site: neighbouring atoms of two dimers in one row, bridged)", "what_changes": "the crystal", "here": "Si, bridging neighbouring atoms of two dimers in one row (Si and Si)"}, {"series": "decomposition of an adsorbed fragment, as the crystal changes (reaction: SnH₂* → SnH* + H*; face: (001)-2×1; cover of the other sites: none; strain: that of growth on Si; bridging neighbouring atoms of two dimers in one row (Si and Si))", "what_changes": "the crystal", "here": "Si"}, {"series": "decomposition of an adsorbed fragment, as the top layers change (reaction: SnH₂* → SnH* + H*; crystal: Si; face: (001)-2×1; cover of the other sites: none; site: neighbouring atoms of two dimers in one row, bridged)", "what_changes": "the top layers", "here": "the crystal's own, bridging neighbouring atoms of two dimers in one row (Si and Si)"}], "method": {"slab": "The slab has 7 atomic layers, and was built at the bulk's r²SCAN+rVV10 lattice constants. Its lowest two layers are held, as is the underside's ending of H. The top's reconstruction and cover were chosen, and weren't tested against others. For this record DFT relaxed all but the 64 held atoms of the slab's 147 (SnSi₁₁₂H₃₄), in a periodic cell of 15.37 by 15.37 Å at 90° (2.36 nm²) that is 25 Å high.", "dft": "Plane-wave PAW DFT in our DFT code, with a cutoff of 510 eV (around which the plane waves fade out), the single k-point (0.25, 0.25), Gaussian smearing of 0.02 eV and a dipole correction. Structures were converged on r²SCAN+rVV10's own forces, to 0.03 eV/Å unless a doubt says otherwise, by our optimiser, in which a learned potential only chooses the next point. Each energy is then a single point with a search for lower electronic states, magnetic ones included. The values in HSE06-D3(BJ), rev-vdW-DF2 and RPBE are such single points on r²SCAN+rVV10's structures, and not those methods' own minima or saddles. RPBE has no dispersion term, so can put a state that dispersion binds, as it does a large adsorbed molecule, far too high.", "search": "Paths were searched with the potential PET-MAD (PET-MAD-S 1.6, learned from r²SCAN without spin), with D3(BJ) added. From 4 choices of reacting atoms it relaxed 103 poses with the bonds half made, tried to climb from 9 of them to saddles, and drove the bonds from 10 other starts, and found 15 paths, repeats included. The choices were of these sorts: the group's H moves to a surface Si atom that is bonded to its site; the group's H moves to a surface Si atom that is three or more bonds from its site. 3 of the lowest paths were then tried in DFT. The record gives one that runs downhill from the gas if there is one, and otherwise the lowest, preferring those without side reactions. Each saddle has a negative curvature in DFT, and was followed down on both sides. A lower path, or another reaction altogether, may exist.", "zero_point_terms": "They are harmonic, from the vibrations of 8 atoms at and around the reacting bonds, with all the others held. Each is for r²SCAN+rVV10's own states, and needn't suit a method whose value is between others.", "warnings": "The optimiser's points go through the program's interface for dynamics, which can warn of a trajectory's energy whenever the search jumps to an unrelated structure. A real change of electronic state at a given structure shows against its single point, and is then listed as a doubt."}, "known_errors": ["This sort of step missed our check against measurements. Against a barrier that we estimated from the measured lifetime of SiH₃ on Si(001) and an assumed prefactor, with zero-point terms added and the lowest of our mechanisms, r²SCAN+rVV10 was 0.34 eV too low (36% of its size). On the same structures the error was 0.34 eV (37%) in HSE06-D3(BJ), 0.53 eV (56%) in rev-vdW-DF2, 0.40 eV (43%) in RPBE.", "In 94 random steps of this kind, a second search with two to four times the tries found a path more than 0.1 eV lower, or one with no barrier, in 6, where barriers averaged 1.0 eV. Six slower ones hadn't ended, and neither search can find a mechanism that wasn't among its routes.", "On our structures, mostly of non-metals, VASP's single points repeated 133 of r²SCAN+rVV10's barriers to 0.008 eV on average (1% of their mean size), and 159 reaction energies to 0.012 eV (1%). A finer k-mesh moved such values by under 0.01 eV on average (under 1%), and by 0.17 eV at most.", "Energies are electronic ones, extrapolated to no smearing, with no zero-point, thermal or entropy terms and no spin–orbit coupling. They hold for this slab and coverage, and the slab's size wasn't varied for this case."], "doubts": ["Some of these results are doubtful; see the notes after them."], "reacting_bonds": {"site_and_mechanism": "the group's H moves to a surface Si atom that is bonded to its site", "bonds_to_form": ["H147–Si12"], "bonds_to_break": ["Sn145–H147"]}, "outcome": "One saddle was found on the path.", "values": [{"quantity": "barrier", "definition": "The energy of the saddle less that of the surface before the step. The path itself starts 0.14 eV above the latter, and no barrier between those two was calculated.", "eV": {"r²SCAN+rVV10": 0.58, "HSE06-D3(BJ)": 0.59, "rev-vdW-DF2": 0.3, "RPBE": 0.37}, "agreement": "The slab's 3 methods with dispersion span 0.29 eV, or 50% of r²SCAN+rVV10's value.", "zero_point_term_to_add_eV": {"r²SCAN+rVV10": -0.05}}, {"quantity": "reverse barrier", "definition": "The energy of the saddle less that of the path's end.", "eV": {"r²SCAN+rVV10": 1.1, "HSE06-D3(BJ)": 1.0, "rev-vdW-DF2": 0.97, "RPBE": 0.99}, "agreement": "The slab's 3 methods with dispersion span 0.13 eV, or 12% of r²SCAN+rVV10's value.", "zero_point_term_to_add_eV": {"r²SCAN+rVV10": -0.08}}, {"quantity": "reaction energy", "definition": "The energy of the path's end less that of the surface before the step. It's negative where the step releases energy. The product is the minimum in which this path ends, and may not be the lowest.", "eV": {"r²SCAN+rVV10": -0.52, "HSE06-D3(BJ)": -0.41, "rev-vdW-DF2": -0.67, "RPBE": -0.63}, "agreement": "The slab's 3 methods with dispersion agree on the sign, and span 0.26 eV, or 50% of r²SCAN+rVV10's value. RPBE, without dispersion, has the same sign as r²SCAN+rVV10.", "zero_point_term_to_add_eV": {"r²SCAN+rVV10": 0.02}}, {"quantity": "reaction energy to the lowest product found", "definition": "The same equation's energy, to the lowest product of a separate search over sites and conformers, which a learned potential proposed and DFT relaxed. No path to that product was calculated. This case's series take this value. Its route or site, before it relaxed: the group's H moves to a surface Si atom that is bonded to its site. In it Si16 is bonded to H147, Si32, Si28 and Si15; Sn145 is bonded to H146, Si15, Si11 and Si27; H147 is bonded to Si16.", "eV": {"r²SCAN+rVV10": -0.88, "HSE06-D3(BJ)": -0.86, "rev-vdW-DF2": -1.1, "RPBE": -0.95}, "agreement": "The slab's 3 methods with dispersion agree on the sign, and span 0.24 eV, or 27% of r²SCAN+rVV10's value. RPBE, without dispersion, has the same sign as r²SCAN+rVV10."}], "rate_constants": {"about": "log₁₀ of rates in s⁻¹ over one saddle at one site, by harmonic transition-state theory. Each takes its method's energies, and r²SCAN+rVV10's quantum vibrations of the atoms that the zero-point terms cover, with those under 50 cm⁻¹ raised to that. The spread is that of the methods with dispersion. It isn't the whole error, since tunnelling, other paths, anharmonic motion and the other atoms' entropy are left out. None is given where a barrier is too low for the theory, or from a molecule that the method binds by under 3kT. They haven't been checked against measurements, and aren't rates of growth or etching.", "tables": [{"of": "From the surface before the step over the saddle.", "rates": [{"celsius": 400, "log10_per_second": {"r²SCAN+rVV10": 8.8, "HSE06-D3(BJ)": 8.7, "rev-vdW-DF2": 10.9, "RPBE": 10.4}, "spread_in_decades": 2.2}, {"celsius": 600, "log10_per_second": {"r²SCAN+rVV10": 9.7, "HSE06-D3(BJ)": 9.7, "rev-vdW-DF2": 11.3, "RPBE": 11.0}, "spread_in_decades": 1.6}, {"celsius": 800, "log10_per_second": {"r²SCAN+rVV10": 10.3, "HSE06-D3(BJ)": 10.3, "rev-vdW-DF2": 11.6, "RPBE": 11.3}, "spread_in_decades": 1.3}, {"celsius": 1000, "log10_per_second": {"r²SCAN+rVV10": 10.7, "HSE06-D3(BJ)": 10.7, "rev-vdW-DF2": 11.8, "RPBE": 11.6}, "spread_in_decades": 1.1}]}, {"of": "Backwards from the path's end over the saddle.", "rates": [{"celsius": 400, "log10_per_second": {"r²SCAN+rVV10": 5.3, "HSE06-D3(BJ)": 6.0, "rev-vdW-DF2": 6.2, "RPBE": 6.1}, "spread_in_decades": 0.9}, {"celsius": 600, "log10_per_second": {"r²SCAN+rVV10": 7.1, "HSE06-D3(BJ)": 7.7, "rev-vdW-DF2": 7.8, "RPBE": 7.7}, "spread_in_decades": 0.7}, {"celsius": 800, "log10_per_second": {"r²SCAN+rVV10": 8.3, "HSE06-D3(BJ)": 8.7, "rev-vdW-DF2": 8.8, "RPBE": 8.7}, "spread_in_decades": 0.5}, {"celsius": 1000, "log10_per_second": {"r²SCAN+rVV10": 9.0, "HSE06-D3(BJ)": 9.4, "rev-vdW-DF2": 9.5, "RPBE": 9.5}, "spread_in_decades": 0.5}]}]}, "notes": ["HSE06-D3(BJ)'s values are less sure, since the program warned of the surface before the step, the saddle and the path's end (dispersion reference change)."], "states": {"about": "All of these are r²SCAN+rVV10's, unless a key names another method. An atom's number is its place in the cell, and a bonded neighbour is any atom within about 1.3 times the sum of the covalent radii, which at a saddle can be a mere contact. Energies count from the surface before the step, with any arriving gas far away. An imaginary wavenumber is from DFT's curvature along a direction that the optimiser's model gave, so its size is a lower limit. Stiff vibrations are the harmonic ones above 1300 cm⁻¹, of the atoms around the reacting bonds alone. Bader's charges are left out where their basins were doubtful, and on a slab with covalent bonds between like atoms, where their signs can mislead. Löwdin's are on another scale, and are too positive by the electrons that their orbitals miss, as their mean shows. Atoms' moments are Hirshfeld's. A slab's gap and edges are those of the whole thin slab at its k-points, surface states and underside included, so they aren't the material's own. Those points omit Γ, so they can overstate even the slab's gap, and serve only to compare states. The dipole is the whole cell's, and is positive where its positive end is on top.", "in_order": [{"state": "the surface before the step", "is": "a minimum", "energy_eV": 0.0, "lengths_Å": {"H147–Si12": 4.74, "Sn145–H147": 1.72}, "stiff_vibrations_per_cm": [1844, 1867], "bonded_neighbours_Å": {"Si12": "Si28 2.33, Si24 2.35, Si11 2.39", "Sn145": "H147 1.72, H146 1.72, Si11 2.65, Si15 2.66", "H147": "Sn145 1.72"}, "loewdin_charges_e": {"Si12": 0.04, "Sn145": 0.45, "H147": -0.08, "mean of all atoms": 0.04}, "moments_muB": {"cell": 0.0, "Si16": -0.56, "Si12": 0.56}, "gap_eV": {"r²SCAN+rVV10": 0.53, "HSE06-D3(BJ)": 0.89}, "band_edges_from_the_vacuum_eV": {"r²SCAN+rVV10": {"highest_filled": -5.11, "lowest_empty": -4.58}, "HSE06-D3(BJ)": {"highest_filled": -5.26, "lowest_empty": -4.37}}, "dipole_e_Å": -0.13}, {"state": "the path's start", "is": "a minimum", "energy_eV": 0.14, "lengths_Å": {"H147–Si12": 4.92, "Sn145–H147": 1.72}}, {"state": "the saddle", "is": "a saddle", "energy_eV": 0.58, "lengths_Å": {"H147–Si12": 2.28, "Sn145–H147": 1.83}, "angles_deg": {"Sn145–H147–Si12": 111}, "imaginary_wavenumber_per_cm": 327, "stiff_vibrations_per_cm": [1367, 1805], "bonded_neighbours_Å": {"Si12": "Si28 2.32, Si24 2.36, Si11 2.38", "Sn145": "H146 1.73, H147 1.83, Si11 2.65, Si15 2.71", "H147": "Sn145 1.83"}, "loewdin_charges_e": {"Si12": 0.21, "Sn145": 0.46, "H147": -0.11, "mean of all atoms": 0.04}, "gap_eV": {"r²SCAN+rVV10": 0.54, "HSE06-D3(BJ)": 0.86}, "dipole_e_Å": -0.11}, {"state": "the path's end", "is": "a minimum", "energy_eV": -0.52, "lengths_Å": {"H147–Si12": 1.5, "Sn145–H147": 3.49}, "stiff_vibrations_per_cm": [1769, 2136], "bonded_neighbours_Å": {"Si12": "H147 1.50, Si28 2.33, Si24 2.34, Si11 2.39", "Sn145": "H146 1.74, Si15 2.59, Si11 2.79, Si16 2.79", "H147": "Si12 1.50"}, "loewdin_charges_e": {"Si12": 0.16, "Sn145": 0.38, "H147": -0.05, "mean of all atoms": 0.04}, "gap_eV": {"r²SCAN+rVV10": 0.64, "HSE06-D3(BJ)": 1.01}, "dipole_e_Å": -0.08, "other_bonds_since_the_reactants": "Si16–Sn145 formed"}]}, "structures": {"about": "Positions in Å of the reacting groups and the atoms that hold them, with the vacuum along +z. The slab is periodic in its plane, so two bonded atoms may be printed a cell apart. The minima and saddles are r²SCAN+rVV10's.", "the path's start": "Si11 8.35 7.84 14.99; Si12 10.68 7.73 14.52; Si15 8.48 11.39 14.97; Si16 10.90 11.49 15.28; Si24 11.44 5.66 13.82; Si28 11.46 9.75 13.76; Sn145 7.63 9.67 16.80; H146 5.91 9.53 16.88; H147 8.26 9.55 18.40", "the saddle": "Si11 8.30 7.78 14.92; Si12 10.67 7.78 14.68; Si15 8.57 11.37 14.93; Si16 10.97 11.50 15.19; Si24 11.43 5.70 13.86; Si28 11.45 9.73 13.71; Sn145 8.73 9.50 16.88; H146 8.49 9.35 18.59; H147 10.47 9.00 16.60", "the path's end": "Si11 8.59 7.95 15.03; Si12 10.96 7.69 14.89; Si15 8.30 11.53 14.76; Si16 10.68 11.32 15.04; Si24 11.44 5.68 13.79; Si28 11.44 9.59 13.64; Sn145 8.91 10.07 16.80; H146 9.05 10.22 18.53; H147 11.50 7.80 16.28"}, "notes_on_the_results": {"doubts": ["A further relaxation, which began with an unpaired electron on each lone dangling bond, lowered the surface before the step by 0.29 eV in r²SCAN+rVV10, and the values use that form. The way to it wasn't calculated, and any other state with two such bonds may be too high by about as much.", "The program warned of the lowest product in HSE06-D3(BJ) (dispersion reference change)."]}, "run_times": ["relaxations with the learned potential PET-MAD and D3(BJ) (147 atoms): 57 s on 8 vCPUs (Intel Xeon).", "r²SCAN+rVV10 relaxation in our DFT code, with the learned potential PET-MAD choosing the steps, 10 runs (147 to 149 atoms): 81 to 809 s each on 16 vCPUs (AMD EPYC, Intel Xeon).", "r²SCAN+rVV10 single point in our DFT code, with a search for lower electronic states, 12 runs (147 atoms): 172 to 851 s each on 16 vCPUs (AMD EPYC, Intel Xeon).", "search for the step's paths with the learned potential PET-MAD and D3(BJ) (147 atoms): 1,017 s on 16 vCPUs (Intel Xeon).", "r²SCAN+rVV10 search for saddles and their ends in our DFT code, with the learned potential PET-MAD choosing the steps (147 atoms): 1,198 s on 16 vCPUs (Intel Xeon 6975P-C).", "rev-vdW-DF2 single point in our DFT code, with a search for lower electronic states, 2 runs (147 atoms): 188 to 206 s each on 16 vCPUs (AMD EPYC, Intel Xeon).", "RPBE single point in our DFT code, with a search for lower electronic states, 2 runs (147 atoms): 73 to 254 s each on 16 vCPUs (Intel Xeon).", "HSE06-D3(BJ) single point in our DFT code, with a search for lower electronic states, 2 runs (147 atoms): 492 to 1,649 s each on 16 vCPUs (AMD EPYC, Intel Xeon).", "rev-vdW-DF2 single points on 2 structures in our DFT code, with a search for lower electronic states (147 atoms): 119 s on 16 vCPUs (AMD EPYC).", "RPBE single points on 2 structures in our DFT code, with a search for lower electronic states (147 atoms): 90 s on 16 vCPUs (AMD EPYC).", "HSE06-D3(BJ) single points on 2 structures in our DFT code, with a search for lower electronic states (147 atoms): 3,605 s on 16 vCPUs (Intel Xeon).", "r²SCAN+rVV10 force constants by finite differences in our DFT code, 3 runs (147 atoms): 1,149 to 1,608 s each on 16 vCPUs (AMD EPYC, Intel Xeon).", "search for the lowest product with the learned potential PET-MAD and D3(BJ) (147 atoms): 394 s on 16 vCPUs (AMD EPYC)."]}